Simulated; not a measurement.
{"formula": "Ag5Rh2F12", "space_group": "C2/m", "property": "electric field gradients and quadrupole couplings", "method": {"name": "r²SCAN", "program": "dft", "known_error": "In our tests on 74 crystals, none a known magnet or with a U, 83 quadrupole couplings lay typically 10% from the measured ones, but small ones can be far off, and in four salts with nearly degenerate d orbitals Fe's Mössbauer splittings were mostly 1.6 to 3 times too large."}, "notes": ["The gradients are for atoms at rest. Vzz is the tensor's principal value of largest size. A site's number counts its element's sites in the structure's order.", "The gradients are those of the magnetic state, whose order, uneven filling of the orbitals or slight distortion can give a site a gradient or an asymmetry that the structure's symmetry forbids. Where it makes a site's atoms differ, the largest is given.", "The remaining notes are on the crystal's structure and ground state.", "r²SCAN can choose the wrong magnetic order, or give one to a crystal that really has none."], "caution": "The crystal's structure or ground state is in some doubt; see the notes after the results.", "values": {"sites": {"Ag1": {"Vzz_1e21_V_per_m2": -9.37, "asymmetry": 0.42, "Vzz_axis": "along c"}, "Ag2": {"Vzz_1e21_V_per_m2": 4.79, "asymmetry": 0.57, "Vzz_axis": "at 81° to its shortest bond (to F)"}, "Ag3": {"Vzz_1e21_V_per_m2": 4.8, "asymmetry": 0.11, "Vzz_axis": "at 73° to its shortest bond (to F)"}, "Rh": {"Vzz_1e21_V_per_m2": -13.5, "asymmetry": 0.21}, "F1": {"Vzz_1e21_V_per_m2": -15.6, "asymmetry": 0.48}, "F2": {"Vzz_1e21_V_per_m2": -12.4, "asymmetry": 0.58}, "F3": {"Vzz_1e21_V_per_m2": 10.2, "asymmetry": 0.22}, "F4": {"Vzz_1e21_V_per_m2": 15.4, "asymmetry": 0.07}}}, "structure": {"cell": {"a": 12.935, "b": 6.122, "c": 7.37, "beta": 108.73}, "sites": [["Ag", "2a", 0, 0, 0], ["Ag", "4i", 0.2867, 0, 0.1021], ["Ag", "4i", 0.3029, 0, 0.6932], ["Rh", "4h", 0, 0.2516, 0.5], ["F", "4i", -0.0044, 0, 0.3258], ["F", "4i", 0.4956, 0, 0.3204], ["F", "8j", 0.1301, 0.2346, 0.0536], ["F", "8j", 0.1604, 0.2613, 0.5807]], "relaxed_in": "r²SCAN", "starting_structure": "a calculated one from the Alexandria database"}, "ground_state": {"method": "r²SCAN", "program": "dft", "energy_above_hull_meV_per_atom": 56, "magnetic_order": "antiferromagnetic"}, "notes_on_the_results": {"notes": ["By Löwdin's projections, Ag1's d orbitals hold 9.47 electrons, and dxy + dx²−y² − (dxz + dyz)/2 − dz² is −0.42, with z along the axis of Vzz; Ag2's d orbitals hold 9.92 electrons, and dxy + dx²−y² − (dxz + dyz)/2 − dz² is −0.01, with z along the axis of Vzz; Ag3's d orbitals hold 9.92 electrons, and dxy + dx²−y² − (dxz + dyz)/2 − dz² is −0.01, with z along the axis of Vzz. These counts move charge from anions to cations, so they compare only between sites with like neighbours, and to about 0.03 electron. A positive imbalance makes Vzz more positive, but uneven p orbitals, which aren't counted, often outweigh it.", "The remaining notes are on the crystal's structure and ground state.", "Without a U, the gap in r²SCAN of a compound with moments on an open d shell can be several times too narrow."]}, "run_times": {"this_property": ["r²SCAN single point with electric field gradients (38 atoms, 90 k-points, spin-polarised): 1.7 min on 16 vCPUs (AMD EPYC).", "r²SCAN single point (38 atoms, 90 k-points, spin-polarised): 2.2 min on 16 vCPUs (AMD EPYC).", "Together these used 63 vCPU-minutes."]}}